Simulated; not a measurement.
{"formula": "La2B8O15", "space_group": "P2/c", "property": "elastic stiffness", "method": {"name": "r²SCAN, from the stresses under strains of about 1% with the atoms relaxed, at 0 K", "program": "dft", "known_error": "In our tests of r²SCAN on semiconductors and insulators without moments, the bulk modulus was typically 6% from the measured one (167 crystals), and the shear modulus 4%, mostly too high (57)."}, "notes": ["The constants are the independent ones, in Voigt's notation, with x along a and y in the plane of a and b.", "The first three moduli are a polycrystal's, as Hill's means of Reuss's and Voigt's bounds, and they give the sound speeds and the Debye temperature. The hydrostatic bulk modulus is a single crystal's, in the limit of zero pressure. The minimum conductivity is Cahill's estimate of what vibrations alone would carry in the same solid fully disordered, at high temperature, and isn't the crystal's.", "An elastically stable crystal can still have unstable vibrations.", "The remaining notes are on the crystal's structure and ground state.", "The gap in r²SCAN is typically 20 to 30% too narrow, by our tests."], "values": {"bulk_modulus_GPa": 189, "shear_modulus_GPa": 124, "young_modulus_GPa": 304, "poisson_ratio": 0.23, "elastically_stable": true, "elastic_constants_GPa": {"C11": 323, "C12": 107, "C13": 145, "C22": 400, "C23": 72.5, "C33": 333, "C44": 103, "C55": 146, "C66": 145, "C15": 3.4, "C25": 12.8, "C35": -18.0, "C46": 20.3}, "density_g_per_cm3": 4.62, "hydrostatic_bulk_modulus_GPa": 189, "bulk_modulus_bounds_GPa": [189, 190], "shear_modulus_bounds_GPa": [120, 128], "universal_anisotropy_index": 0.33, "bulk_over_shear_modulus": 1.53, "young_moduli_along_x_y_z_GPa": [245, 361, 263], "linear_compressibilities_along_x_y_z_per_TPa": [1.67, 1.71, 1.91], "longitudinal_sound_speed_km_per_s": 8.76, "transverse_sound_speed_km_per_s": 5.17, "mean_sound_speed_km_per_s": 5.73, "debye_temperature_K": 830, "minimum_lattice_thermal_conductivity_W_per_m_K": 2.5}, "structure": {"cell": {"a": 9.203, "b": 4.221, "c": 12.517, "beta": 116.62}, "sites": [["La", "4g", 0.1444, 0.2339, 0.4475], ["B", "4g", 0.1072, 0.2862, 0.7043], ["B", "4g", 0.2838, 0.2305, 0.2345], ["B", "4g", 0.4048, 0.2823, 0.8733], ["B", "4g", 0.4157, 0.2081, 0.087], ["O", "2e", 0, 0.8467, 0.25], ["O", "4g", 0.0295, 0.2412, 0.5792], ["O", "4g", 0.1418, 0.3788, 0.2355], ["O", "4g", 0.2755, 0.1185, 0.7644], ["O", "4g", 0.2889, 0.2734, 0.123], ["O", "4g", 0.3407, 0.3085, 0.9607], ["O", "4g", 0.4266, 0.3777, 0.3388], ["O", "4g", 0.4454, 0.1277, 0.5916]], "relaxed_in": "r²SCAN", "starting_structure": "a calculated one from the Materials Project"}, "ground_state": {"method": "r²SCAN", "program": "dft", "energy_above_hull_meV_per_atom": 10, "magnetic_order": "none"}, "run_times": {"this_property": ["r²SCAN relaxation in a fixed cell for the elastic constants, 9 runs (50 atoms, 48 k-points): from 26 s (4 steps) to 52 s (5 steps) on 16 vCPUs (AMD EPYC), summing to 5.8 min."]}}